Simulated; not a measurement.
{"formula": "CrNbF6", "space_group": "I4/mmm", "property": "altermagnetism and spin splitting", "method": {"name": "r²SCAN+U (U = 1 eV on Cr)", "program": "dft", "known_error": "Its classing of a given order agreed with a second analysis for all 137 antiferromagnets in our tests, so it is as sure as the calculated order and structure."}, "notes": ["In the calculated order, spins are opposed in all of the Cr–Nb pairs at 4.00 Å and in none at 4.29 Å. The real crystal's pattern can be another.", "The remaining notes are on the crystal's structure and ground state.", "A real form can lie above another if it is made at high pressure or temperature. DFT can also misrank two forms, as r²SCAN puts rutile above anatase, and hcp Co above bcc.", "r²SCAN+U can choose the wrong magnetic order, or give one to a crystal that really has none."], "caution": "The crystal's structure or ground state is in some doubt; see the notes after the results.", "structure": {"cell": {"a": 5.659, "c": 8.59}, "sites": [["Cr", "2a", 0, 0, 0], ["Nb", "2b", 0, 0, 0.5], ["F", "4e", 0, 0, 0.2774], ["F", "8h", 0.2474, 0.2474, 0]], "relaxed_in": "r²SCAN+U (U = 1 eV on Cr)", "starting_structure": "a calculated one from the Materials Project"}, "values": {"is_altermagnet": false, "largest_spin_moment_within_a_sphere_μB": 3.11}, "ground_state": {"method": "r²SCAN+U", "program": "dft", "energy_above_hull_meV_per_atom": 41, "magnetic_order": "antiferromagnetic"}, "notes_on_the_results": {"notes": ["It isn't an altermagnet, since a translation takes one spin's atoms to the other's, which makes the two spins' bands the same at every k-point. None of the orders that were searched is one.", "The remaining notes are on the crystal's structure and ground state.", "Another structure of this formula, one built by analogy with a form of NbVF₆, in space group P-1, lies 9 meV per atom below the crystal.", "The crystal has moments on Nb, which has no U, and in our tests on such compounds the gap in r²SCAN+U was typically a third of HSE06's."]}}